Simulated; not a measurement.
{"formula": "Sb3O4Cl", "space_group": "P2/c", "property": "lattice thermal conductivity", "of": {"temperature_K": 600}, "method": {"name": "the phonons' Boltzmann equation with three-phonon, four-phonon and isotope scattering, and wave-like tunnelling between branches, on forces from r²SCAN", "program": "The DFT code, phono3py 4.13 and FourPhonon 1.3, with our own scripts for the force constants", "known_error": "In our tests near 300 K, some in PBEsol, crystals that were too anharmonic for this method or had imaginary modes came out at 0.3 to 4 times the measured value."}, "notes": ["The crystal is taken as perfectly ordered, and any mixing of its elements on one kind of site, as in a solid solution, would usually lower the conductivity, and greatly if their masses differ widely.", "An element's sites are numbered in the order in which the structure lists them.", "Wavevectors q are in the reciprocal axes of the conventional cell.", "The values leave out spin–orbit coupling.", "The remaining notes are on the crystal's structure and ground state.", "The gap in r²SCAN is typically 20 to 30% too narrow, by our tests."], "caution": "Some of these results are doubtful; see the notes after them.", "structure": {"cell": {"a": 9.817, "b": 5.32, "c": 5.643, "beta": 95.22}, "sites": [["Sb", "2e", 0, 0.1796, 0.25], ["Sb", "4g", 0.2931, 0.2939, 0.6995], ["O", "4g", 0.1162, 0.0847, 0.6032], ["O", "4g", 0.2099, 0.4736, 0.9544], ["Cl", "2f", 0.5, 0.2979, 0.25]], "relaxed_in": "r²SCAN", "starting_structure": "a calculated one from the Materials Project"}, "values": {"conductivity_W_per_m_K": null}, "ground_state": {"method": "r²SCAN", "program": "dft", "energy_above_hull_meV_per_atom": 4, "magnetic_order": "none"}, "notes_on_the_results": {"notes": ["The conductivity isn't settled, since at 600 K the calculated widths of its phonons are on average 13.2% of their frequencies, and we trust this perturbation theory only up to 8%. The fitted force constants give no imaginary phonon.", "The solution itself came to 0.87 W/(m K), as a mean over directions. That and the figures below may be far off, and count as no values. In our tests, crystals that were too anharmonic mostly came out at 0.4 to 0.9 times their measured conductivities, but CuI at 4 times. The force constants were fitted to the forces in 86 randomly displaced supercells, with Born charges found by perturbation theory with r²SCAN.", "By direction, the solution came to 0.69 W/(m K) along a, 0.63 along b and 1.29 along c.", "The heat capacity is 2.14 MJ/(m³ K). In displacements as large as classical thermal motion's, the cubic forces are 23% of the harmonic ones. The strongest bonds set that figure, which says little of a loosely held atom. Over all the modes, most of which carry little heat, the phonons' widths are on average 13.2% of their frequencies. Four-phonon collisions make 24% of the scattering of those that carry the heat.", "Half of the heat is carried by phonons below 45 cm⁻¹, and nine tenths below 567, in a spectrum that reaches 767. Half is carried by free paths of over 2.3 nm, in modes that hold 2.0% of the heat capacity. Half is carried by phonons that are faster than 1.8 km/s, and half by those that live longer than 1.5 ps. These medians follow whichever modes still carry the heat, so more scattering can raise them. Those figures are of the mean over directions. In the worst one, half of the heat is carried by modes that hold 0.33% of the heat capacity, and the carriers' velocities have a median component that way of 1.3 km/s, and their lifetimes a median of 3.3 ps. In the best, those are 3.1%, 1.7 km/s and 0.64 ps.", "By frequency, in steps of 100 cm⁻¹ from zero, the shares of the heat are 67, 9, 10, 2, 2, 1 and 6%, with 3% above 700. By branch, counted from the lowest at each wavevector, the first 6 carry 19, 18, 18, 3, 2 and 2%, and the other 42 together 38%.", "These are the 8 modes with the largest shares of the heat on this mesh of 495 wavevectors, each with its number of equivalent wavevectors, its frequency, speed and lifetime, and their joint share: branch 3 at q = (0, 1/11, 0), ×2, 18 cm⁻¹, 3.1 km/s, 17 ps, 3.3%; branch 3 at q = (0, 0, 1/9), ×2, 27 cm⁻¹, 3.8 km/s, 7.5 ps, 2.7%; branch 3 at q = (0, 1/11, 1/9), ×4, 30 cm⁻¹, 3.3 km/s, 4.3 ps, 1.9%; branch 2 at q = (1/5, 0, 0), ×2, 13 cm⁻¹, 1.8 km/s, 20 ps, 1.7%; branch 2 at q = (1/5, 1/11, 0), ×4, 17 cm⁻¹, 1.9 km/s, 11 ps, 1.6%; branch 1 at q = (0, 1/11, 0), ×2, 8 cm⁻¹, 1.4 km/s, 37 ps, 1.6%; branch 2 at q = (0, 0, 1/9), ×2, 13 cm⁻¹, 1.9 km/s, 16 ps, 1.5%; branch 3 at q = (1/5, 0, 0), ×2, 24 cm⁻¹, 3.3 km/s, 4.9 ps, 1.4%. The modes nearest Γ also stand for the longer waves that the mesh misses, so their shares, and those of the lowest frequencies, depend on the mesh. The four-phonon rates are sampled at random, so the lifetime and share of a mode that is scattered mostly that way can be far off.", "It would be 19% higher without four-phonon scattering, the same with one isotope of each element, and the same by relaxation times, which treat every collision as resisting the flow. Tunnelling between modes gives 50% of it, or 0.43 W/(m K), which is left out of the shares of the heat above. Our own correction for the longest sound waves, which phono3py's mesh samples poorly, gives 5% of the conductivity. In grains of 100 nm, whose walls scatter every phonon, it is 0.84 W/(m K), or 97% as much. That includes 0.44 W/(m K) of tunnelling, which was calculated again with the walls' scattering added to the modes' widths. Of the heat in those grains, tunnelling aside, half is carried below 50 cm⁻¹ and nine tenths below 615, and the lowest three branches carry 51%. With tunnelling, the conductivity within such a grain is 0.66 W/(m K) along a, 0.59 along b and 1.26 along c. Tunnelling isn't calculated again for the mean values without four-phonon scattering and with one isotope of each element, but is held at 0.43 W/(m K).", "By the fitted force constants, the lowest optical mode at Γ is 42 cm⁻¹, with 57% of its kinetic energy on Sb (46% on Sb1 and 11% on Sb2), 23% on Cl and 20% on O (19% on O2); and the lowest mode of the waves that double the cell, at q = (1/2, 0, 0), is 24 cm⁻¹, moving the atoms mostly along b, with 84% of its kinetic energy on Sb (53% on Sb2 and 31% on Sb1) and 15% on O. Under 40 cm⁻¹ the fit can be off by tens of cm⁻¹, and can hide a weak instability. A mode can be low because its atoms are heavy, so these shares needn't show which atom is held most loosely.", "At 600 K its phonons are strongly damped. Heat then also shifts their frequencies, which is left out, and can change the value by a third or more.", "In its harmonic spectrum, by frozen waves, a mode at Γ or on the zone's boundary is too soft, beside the calculation's noise, to be sure of its frequency or that it's real."]}, "run_times": {"this_property": ["Drawing of randomly displaced supercells: 2 s on 4 vCPUs (AMD EPYC).", "r²SCAN single point, 32 runs: from 15 s (80 atoms, 1 k-point) to 30 s (80 atoms, 2 k-points) on 4 vCPUs (AMD EPYC), summing to 11 min.", "r²SCAN single point, 58 runs: from 7 s (64 atoms, 4 k-points) to 19 s (80 atoms, 6 k-points) on 16 vCPUs (AMD EPYC), summing to 12 min.", "r²SCAN DFPT permittivity and Born charges with their ground state (16 atoms, 36 k-points, further k-points of its own for the field's response): 27 s on 16 vCPUs (AMD EPYC).", "phono3py and FourPhonon, phonon Boltzmann transport with three-phonon scattering and randomly sampled four-phonon processes, after a fit of force constants to given forces (16 atoms, 495 three-phonon q-points): 4.8 min on 16 vCPUs (AMD EPYC).", "Together these used 5.3 vCPU-hours."]}}